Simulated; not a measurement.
{"formula": "Sc5C", "space_group": "R-3m", "property": "phonon-limited electrical resistivity", "method": {"name": "An attempt at harmonic phonons and their coupling to the electrons by linear response in r²SCAN, without spin–orbit coupling, and then at the Boltzmann equation, whose result our own script scales to the converged plasma energy", "program": "dft", "known_error": "In our tests it gave 0.35 to 1.6 times the measured resistivities of 37 compounds, and typically 0.85 times."}, "notes": ["Spin fluctuations are left out, and if they are strong here they would add to the resistivity.", "The remaining notes are on the crystal's structure and ground state.", "r²SCAN can give a metal moments that are too large, or that the real one lacks, and can choose the wrong order."], "caution": "Some of these results are doubtful; see the notes after them.", "values": {"resistivity_300K_microohm_cm": null}, "structure": {"cell": {"a": 3.326, "c": 40.743}, "sites": [["Sc", "3a", 0, 0, 0], ["Sc", "6c", 0, 0, 0.1967], ["Sc", "6c", 0, 0, 0.3985], ["C", "3b", 0, 0, 0.5]], "relaxed_in": "r²SCAN", "starting_structure": "a calculated one, made by putting other elements into a structure from the Materials Project or the Crystallography Open Database and relaxing it with the learned potential PET-OMat"}, "ground_state": {"method": "r²SCAN", "program": "dft", "energy_above_hull_meV_per_atom": 38, "magnetic_order": "ferromagnetic", "kind_of_order_is_decided_in_this_method": false}, "notes_on_the_results": {"notes": ["No value is given. The ground state has moments, which a run in PBEsol didn't keep, and this calculation is of the crystal without them.", "The run's numbers follow all the same. They may be far off.", "The DFT code relaxed the crystal again in r²SCAN, where its volume is 0.5% smaller. Linear response gave its harmonic phonons and their coupling to the electrons, on a mesh that stands for a supercell 13 Å wide. The electrons' smearing of 0.4 eV, with which the phonons were calculated, can hide a weak charge-density wave. For the sums over the Fermi surface, the phonons and their coupling were interpolated onto a much denser mesh.", "By the Boltzmann equation, phonons give a perfect crystal 137 μΩ cm at 300 K, as the inverse of its mean conductivity. It is 105 in the plane of a and b, and 348 along c.", "Carriers, in r²SCAN: a plasma energy of 2.42 eV, 1.44 states per eV per atom at the Fermi level, and a root mean square speed of 0.18 × 10⁶ m/s. The plasma energy is a root mean square over directions. It is 2.79 in the plane of a and b, and 1.41 along c. The density of states is averaged over much less than 0.1 eV, and a mean over that range differs from it.", "Scattering: λ = 0.68, and λ_tr = 0.75 with each collision counted by how much it turns the current. Half of λ_tr comes from phonons under 15.7 meV. The lifetime, by Drude's formula, is 6.10 fs.", "In μΩ cm, the resistivity is 1207 λ_tr over the square of the plasma energy in eV, times 0.96 for how fully 300 K excites the phonons, and times 0.92 for the rest: the current favours the states that scatter least, and the bands change within kT of the Fermi level. With only the temperature and the phonons' excitation changed, as in Ziman's formula, it rises by 0.361% per K at 300 K, and falls to 22.5 μΩ cm at 77 K, where that formula errs high. Half of the resistivity at 77 K comes from phonons under 14.2 meV.", "The mean free path, weighted by the current, is 1.43 nm. That is so short that a real crystal's resistivity would begin to saturate, below this value. A square wire 8 nm wide along the best of three directions at right angles would have 117 μΩ cm, if its walls scatter every electron diffusely. Wires in other directions may differ: in our two tests on cubic metals, they gave up to 7% more in NiAl, and about twice as much in ReO₃.", "By Drude's formula, the resistivity is scaled from the plasma energy on the Fermi surface's mesh to the converged one. The mean free path isn't scaled, and its change with the mesh isn't given. With an eighth of the points on the mesh for the Fermi surface, the resistivity comes out within 1%, and the wire's differs by under 1%. The full mesh's density of states is within 3% of the converged one. The phonons' own mesh wasn't refined. At q = (0, 0, 1.5) and q = (0.5, 0, 0.5) in the reciprocal axes of the cell that is given, where a distortion would double the primitive cell, the phonons are merely interpolated, so an instability there could be missed.", "The remaining notes are on the crystal's structure and ground state.", "The magnetic order is undecided, since the lowest states are too close to rank with confidence."]}, "run_times": {"this_property": ["r²SCAN single point, 2 runs (6 atoms): 8 s (100 k-points) and 20 s (675 k-points) on 4 vCPUs (Intel Xeon).", "r²SCAN relaxation (6 atoms, 361 k-points, 5 steps): 15 s on 4 vCPUs (Intel Xeon Platinum 8488C).", "r²SCAN DFPT electron–phonon coupling with its ground state, Boltzmann resistivity and Eliashberg equations (6 atoms, 432 k-points, 16-point q-mesh, 3,456-point fine k- and q-mesh): 8.6 min on 60 vCPUs (AMD EPYC).", "Together these used 8.7 vCPU-hours."]}}